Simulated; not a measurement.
{"property": "core-level binding energies and their shifts (XPS)", "surface": "bare β-Ga₂O₃(010)", "species": "Cl2 (chlorine), after a reaction on the surface. It is split into Cl (bonded to the surface's O) and Cl (bonded to the surface's Ga). Within the adsorbate 1 Cl–Cl bond opened.", "structure_from": "r²SCAN+rVV10 in our DFT code relaxed it, after a search with a learned potential. That search was for the whole adsorbate and met this product on the way, so other products may lie lower, and the barrier to it wasn't calculated. In that functional it lies at -1.99 eV from the clean slab and the free adsorbate.", "series": ["Core levels of the products of the adsorption of chlorinating gases on bare β-Ga₂O₃(010), changing the gas", "Core levels of the products of the adsorption of Cl2 on bare oxides, changing the oxide", "Core levels of the products of the adsorption of Cl2 on β-Ga₂O₃(010), changing how the surface is ended"], "slab": "The slab was cut from the bulk crystal, with 6 planes, of which the lowest 2 are held. Its back is bare and relaxed. Here its cell has 48 Ga, 72 O and 2 Cl in all, on 1.37 nm², which makes 0.73 of the added species per nm². The clean face is metastable, as a rearranged form of a slab of 120 atoms lies about 1.2 eV lower in r²SCAN+rVV10.", "definition": "A binding energy is the energy that takes one electron out of that atom's core shell, with the other electrons relaxed and the nuclei held, as in the main line of an X-ray photoelectron spectrum (XPS). It counts from the clean face's vacuum level, with the substrate's own lines held where they are on the clean face, as spectra are aligned in practice. A measured spectrum counts from the sample's Fermi level, and so lies several eV lower, so it's the distances between the lines here, the substrate's included, that compare with one. A shift is this line less the other, so that a positive one is a higher binding energy. Its initial-state part is the change in the depth of the shell's Kohn–Sham level without a hole, and its final-state part is the rest, which is negative where the hole is better screened. Satellites, multiplets and vibrations are left out.", "method": "Plane-wave PAW DFT in VASP 6.6.1, in r²SCAN, HSE06 and PBEsol, all on that one structure, with a cutoff of 450 eV, real-space projectors, Gaussian smearing of 0.05 eV, the Γ point, and the Coulomb kernel cut off across the vacuum. The PAW files are Ga_d, O and Cl_GW. Each energy is the difference of two self-consistent total energies, with and without the hole (ΔSCF). The hole is spherical and has no spin, and the rest of the core is frozen. The runs have no spin. The electron leaves the slab. Our own classical correction turns the thin slab, with a hole in every cell, into a thick solid with one hole. It treats the hole as a charge in a layered dielectric (after Komsa and Pasquarello, Phys. Rev. Lett. 110, 095505, 2013), whose permittivity is the slab's own answer to a field in r²SCAN. With a hole the bands' fillings are held, with few or no empty bands, so VASP's warnings of too few bands and of their order are expected. The energy is minimised until a step gains under 3 meV, or for at most 16 steps (twice, if those still gain over 30), in PBEsol from the ground state's orbitals, and then in each other functional from the last one's. That aims at the state which grows out of the ground state, though where the hole pulls an empty level down, electrons can drift into it. Charges are Bader's, from critic2, and count the hole's own. They're only a rough guide to a shift, since a hole makes its atom's basin swell, and the border between two atoms of one element moves easily. So a species' gain of Bader electrons overstates what the hole draws from the slab, most of all where its atom is bonded to the surface. A bond here is a distance within about 0.4 Å of the sum of two covalent radii.", "scale": "The calculation gives only differences, so each functional is made to match one measured line of each element, which no shift depends on: Cl 2p3/2 at 207.39 eV in HCl gas (as given by Beach, 1985); Ga 2p3/2 at 1116.4 eV from the Fermi level in gallium (as given by the X-Ray Data Booklet), with HSE06 made to match r²SCAN on GaMe3 gas instead; O 1s at 539.9 eV in H2O gas (as given by Ozaki et al., 2016). ", "known_errors": "Our lab check was on OH, water and small molecules on oxides, half of them on TiO₂. r²SCAN missed 14 measured shifts between two lines of one element in one sample by 0.30 eV on average, or 11% of their mean size (HSE06 by 0.31 eV and PBEsol by 0.29 eV), and by 1.1 at most, and had the right sign in 14 of the 14 of 0.2 eV or more. It missed 4 distances between lines of unlike elements by 0.34 eV on average, or 0.16% (HSE06 by 0.26 eV and PBEsol by 0.53 eV), and by 0.5 at most. That met our own marks. It had no case like this one, with such a species on this sort of substrate, so these values' errors may be larger. The scale of Ga is set in a metallic crystal, and carries over to other materials less well. On such scales r²SCAN's binding energies of gases were off from measurements by -0.1 to +0.1 eV for Sn, -1.2 to -0.3 eV for Ti, -1.1 to -0.3 eV for Cr, +0.3 to +0.4 eV for Fe and +0.2 to +0.9 eV for Co (at most 0.3%), and no other element was tested. A distance between such a line and another element's has that error too, and shifts between like compounds should be surer. On the molecules by which we chose the PAW files, r²SCAN's shifts differed on average from those of all-electron PySCF, whose whole core relaxes, by 0.09 eV for Cl (3%; 7 molecules; 0.03 eV in the final-state part alone), 0.04 eV for Ga (2%; 4 molecules; 0.29 eV in the final-state part alone) and 0.03 eV for O (2%; 8 molecules; 0.05 eV in the final-state part alone). In tests on a few insulators and semiconductors, a line moved by 0.03 eV on average and 0.16 at most with the holes twice as far apart, at the same coverage (21 holes, in PBEsol); by 0.03 eV on average and 0.10 at most with a thicker slab (9 holes, in PBEsol); by 0.01 eV on average and 0.08 at most with a finer k-mesh (15 holes, in PBEsol); by 0.03 eV on average and 0.13 at most with a cutoff of 600 eV and exact projectors (9 holes, in r²SCAN). Between our thin slabs of one compound, the distance of the substrate's own lines from each other varies by up to about 0.4 eV (0.7 in SrTiO₃). No shift of a surface species from a free molecule was checked against measurements, and such a one also has the error of the face's vacuum level. The lines are for this coverage, and include the field of the species in the other cells. In three PBEsol tests outside metals, a quarter of the coverage moved a line by 0.14 to 0.37 eV, or 14 to 27% of the species' change to the vacuum level. A line also depends on its structure: bonds 0.02 Å shorter moved one molecule's Hf 4f by 0.22 eV.", "substrate": {"about": "Its own lines are of a hole on one atom near the clean slab's middle, which is only 4 Å under its outermost atoms, moved by their initial-state shifts to the mean of that element's atoms there.", "binding_energy_eV": {"Ga 2p3/2": {"r²SCAN": 1123.11, "HSE06": 1123.21, "PBEsol": 1122.89}, "O 1s": {"r²SCAN": 536.34, "HSE06": 536.29, "PBEsol": 536.42}}, "standard_deviation_of_those_atoms'_levels_in_r²SCAN_eV": {"Ga": 0.11, "O": 0.21}, "electronic_permittivity_in_the_slab's_middle_in_r²SCAN": 3.9, "change_of_the_vacuum_level_from_the_clean_face's_in_r²SCAN_eV": -0.25}, "lines": [{"line": "Cl 2p3/2", "atom": "Cl1", "which_is": "Cl, bonded to O of the surface", "atoms_like_it_with_itself": 1, "bond_lengths_ang": {"surface O": [1.69]}, "height_over_the_clean_face's_outermost_heavy_atom_ang": 1.4, "rerun": "So r²SCAN and HSE06 were run again from r²SCAN's own ground state, which stops sooner, with less of that transfer, and those are the values here. Where a transfer is real, the first value may be the better one. PBEsol's correction for the images takes the new dipole too. At first r²SCAN gave 206.80 eV.", "doubt": "Its energy was slow to settle, probably as electrons drifted into a level that the hole pulls down. So every functional's value may include some or all of that transfer, and a measured line may be split, or lie higher. ", "binding_energy_eV": {"r²SCAN": 207.28, "HSE06": 207.5, "PBEsol": 207.12}, "shifts": [{"from": "free Cl2's Cl bonded to Cl", "eV": {"r²SCAN": -0.64, "HSE06": -0.39, "PBEsol": -0.79}, "initial-state_part_in_r²SCAN_eV": 1.54, "final-state_part_in_r²SCAN_eV": -2.18}], "in_r²SCAN": {"bader_charge_without_and_with_the_hole_e": [0.19, 0.49], "species'_gain_of_bader_electrons_with_the_hole": 0.66, "correction_for_the_hole's_images_already_included_eV": 2.21}}, {"line": "Cl 2p3/2", "atom": "Cl2", "which_is": "Cl, bonded to 2 Ga of the surface", "atoms_like_it_with_itself": 1, "bond_lengths_ang": {"surface Ga": [2.25, 2.43]}, "height_over_the_clean_face's_outermost_heavy_atom_ang": 1.6, "binding_energy_eV": {"r²SCAN": 205.52, "HSE06": 205.55, "PBEsol": 205.49}, "shifts": [{"from": "free Cl2's Cl bonded to Cl", "eV": {"r²SCAN": -2.4, "HSE06": -2.35, "PBEsol": -2.42}, "initial-state_part_in_r²SCAN_eV": -0.38, "final-state_part_in_r²SCAN_eV": -2.02}], "in_r²SCAN": {"bader_charge_without_and_with_the_hole_e": [-0.55, 0.1], "species'_gain_of_bader_electrons_with_the_hole": 0.33, "correction_for_the_hole's_images_already_included_eV": 2.32}}, {"line": "Ga 2p3/2", "atom": "Ga3", "which_is": "surface Ga bonded to 3 O, and to Cl of the species", "atoms_like_it_with_itself": 1, "bond_lengths_ang": {"O": [1.75, 1.82, 1.87], "species Cl": [2.43]}, "height_over_the_clean_face's_outermost_heavy_atom_ang": -0.1, "binding_energy_eV": {"r²SCAN": 1123.31, "HSE06": 1123.41, "PBEsol": 1123.12}, "shifts": [{"from": "the substrate's own line", "eV": {"r²SCAN": 0.2, "HSE06": 0.2, "PBEsol": 0.22}, "initial-state_part_in_r²SCAN_eV": 0.25, "final-state_part_in_r²SCAN_eV": -0.05}], "in_r²SCAN": {"bader_charge_without_and_with_the_hole_e": [1.82, 2.18], "correction_for_the_hole's_images_already_included_eV": 2.17}}, {"line": "Ga 2p3/2", "atom": "Ga4", "which_is": "surface Ga bonded to 3 O, and to Cl of the species", "atoms_like_it_with_itself": 1, "bond_lengths_ang": {"O": [1.8, 1.82, 1.93], "species Cl": [2.25]}, "height_over_the_clean_face's_outermost_heavy_atom_ang": 0.0, "binding_energy_eV": {"r²SCAN": 1124.16, "HSE06": 1124.27, "PBEsol": 1123.9}, "shifts": [{"from": "the substrate's own line", "eV": {"r²SCAN": 1.05, "HSE06": 1.06, "PBEsol": 1.01}, "initial-state_part_in_r²SCAN_eV": 1.13, "final-state_part_in_r²SCAN_eV": -0.08}], "in_r²SCAN": {"bader_charge_without_and_with_the_hole_e": [1.84, 2.19], "correction_for_the_hole's_images_already_included_eV": 2.2}}, {"line": "O 1s", "atom": "O5", "which_is": "surface O bonded to Ga, and to Cl of the species", "atoms_like_it_with_itself": 1, "bond_lengths_ang": {"Ga": [1.93], "species Cl": [1.69]}, "height_over_the_clean_face's_outermost_heavy_atom_ang": 0.3, "rerun": "So r²SCAN and HSE06 were run again from r²SCAN's own ground state, which stops sooner, with less of that transfer, and those are the values here. Where a transfer is real, the first value may be the better one. PBEsol's correction for the images takes the new dipole too. At first r²SCAN gave 538.46 eV.", "doubt": "Its energy was slow to settle, probably as electrons drifted into a level that the hole pulls down. So every functional's value may include some or all of that transfer, and a measured line may be split, or lie higher. ", "binding_energy_eV": {"r²SCAN": 538.85, "HSE06": 538.93, "PBEsol": 538.73}, "shifts": [{"from": "the substrate's own line", "eV": {"r²SCAN": 2.5, "HSE06": 2.64, "PBEsol": 2.3}, "initial-state_part_in_r²SCAN_eV": 2.55, "final-state_part_in_r²SCAN_eV": -0.05}], "in_r²SCAN": {"bader_charge_without_and_with_the_hole_e": [-0.85, -0.55], "correction_for_the_hole's_images_already_included_eV": 2.16}}], "agreement_of_the_functionals": {"shifts_whose_sign_they_agree_on": 5, "shifts_whose_sign_they_disagree_on": 0, "their_mean_span": "0.18 eV, or 13% of the shifts' mean size"}, "clean_face's_top_atoms'_binding_energies_in_r²SCAN_eV": ["O bonded to 2 Ga, 0.0 Å deep: 535.48", "Ga bonded to 3 O, 0.4 Å deep: 1123.61", "O bonded to 3 Ga, 0.0 Å deep: 536.66", "Ga bonded to 4 O, 0.4 Å deep: 1123.31", "Ga bonded to 6 O, 1.5 Å deep: 1123.10", "O bonded to 4 Ga, 1.7 Å deep: 536.50", "Ga bonded to 4 O, 1.5 Å deep: 1122.93", "O bonded to 3 Ga, 1.7 Å deep: 536.18"], "structure": {"about": "In Å, with z along the outward normal. The atoms with lines are numbered, and the rest of the species and the slab's nearest atoms follow.", "cell_ang": [[11.595, 0.0, 0.0], [-2.913, 11.854, 0.0], [0.0, 0.0, 20.0]], "atoms": ["Cl1 0.00 0.00 0.00", "Cl2 3.73 0.68 0.19", "Ga3 5.04 1.81 -1.51", "Ga4 2.60 -0.37 -1.44", "O5 0.79 -0.96 -1.14", "O 6.68 2.41 -1.32", "O 3.76 -1.74 -1.55", "O 2.32 0.60 -2.95", "O 3.63 2.97 -1.59", "O 5.00 0.62 -2.95", "Ga -0.61 -1.24 -3.02", "Ga -0.61 1.96 -1.69", "O -1.96 -1.64 -1.49", "O -0.71 0.66 -3.00", "Ga 5.12 1.61 -4.54", "Ga 2.29 -0.39 -4.54", "Ga 7.80 2.46 -2.78", "Ga 5.28 -1.31 -2.90", "O -0.59 -3.19 -2.98", "Ga 3.77 4.77 -1.88", "O 0.95 2.71 -1.50", "O 5.09 4.61 -3.21", "Ga 2.13 2.58 -2.92", "O 0.66 -1.25 -4.45", "Ga 3.67 -3.55 -1.87", "O 6.76 2.42 -4.43", "O 2.33 -3.37 -3.18", "O 3.59 2.68 -4.56", "O 3.83 -1.45 -4.55"]}, "run_times": ["the ground state of a slab in VASP, in PBEsol and then r²SCAN and then HSE06, with its answer to a field (122 atoms): 2,628 s on 16 vCPUs (AMD EPYC).", "a core hole of a slab in VASP, in PBEsol and then r²SCAN and then HSE06, 5 runs (122 atoms): 1,937 to 4,082 s each on 16 vCPUs (AMD EPYC, Intel Xeon).", "a core hole of a slab in VASP, in r²SCAN and then HSE06, 2 runs (122 atoms): 2,444 to 2,935 s each on 16 vCPUs (AMD EPYC, Intel Xeon)."]}